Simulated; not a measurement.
{"formula": "BaCaS2", "space_group": "P4/nmm", "property": "band gap", "method": {"name": "HSE06, without phonons or spin–orbit coupling, but for the values that name the coupling", "program": "dft", "known_error": "In our tests on 150 semiconductors to which it gave 1 to 4 eV, HSE06 missed the measured gap by 0.3 eV on average, and was up to about 1 eV too narrow in ionic ones."}, "structure": {"origin_choice": 2, "cell": {"a": 4.329, "c": 12.019}, "sites": [["Ba", "2c", 0.25, 0.25, 0.1326], ["Ca", "2c", 0.25, 0.25, 0.6167], ["S", "2c", 0.25, 0.25, 0.3873], ["S", "2c", 0.25, 0.25, 0.8584]], "relaxed_in": "r²SCAN+rVV10", "starting_structure": "a calculated one from the Open Quantum Materials Database"}, "values": {"band_gap_eV": 3.04, "gap_type": "direct", "valence_top_at": "Γ", "conduction_bottom_at": "Γ", "least_direct_gap_eV": 3.04, "band_gap_with_spin_orbit_eV": 3.0}, "ground_state": {"method": "r²SCAN+rVV10", "program": "dft", "energy_above_hull_meV_per_atom": 90, "band_gap_eV": 2.45, "magnetic_order": "none"}, "notes_on_the_results": {"notes": ["The gap with spin–orbit coupling is HSE06's, less the 0.04 eV that the coupling takes from the gap in r²SCAN on this structure."]}, "run_times": {"this_property": ["HSE06 single point with band energies (8 atoms, 50 k-points, bands at 2 k-points): 14 s on 16 vCPUs (Intel Xeon).", "r²SCAN single point, 2 runs (8 atoms): 8 s (50 k-points) and 13 s (243 k-points) on 4 vCPUs (Intel Xeon).", "r²SCAN single point with band energies, 4 runs (8 atoms, 50 k-points): from 7 s (bands at 6 k-points) to 15 s (bands at 40 k-points) on 4 vCPUs (Intel Xeon), summing to 40 s.", "r²SCAN+SOC single point with band energies (8 atoms, 50 k-points, with a search for the band edges over many further k-points): 9 s on 16 vCPUs (Intel Xeon).", "Together these used 10 vCPU-minutes.", "Of these, the runs added for a study of the band edges with spin–orbit coupling (methods run: r²SCAN, r²SCAN+SOC) used 6.5 vCPU-minutes.", "A calculation may also rest on runs that weren't added for it."]}}